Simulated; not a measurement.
{"formula": "CsNCl", "space_group": "P2_1/c", "property": "band gap", "method": {"name": "HSE06, without phonons or spin–orbit coupling, but for the values that name the coupling", "program": "dft"}, "notes": ["HSE06's band edges were sought on its k-mesh, at points where the ground state's bands lie at or near their edges, and where its own levels pointed to a narrower gap. So a place that symmetry doesn't fix is usually taken from those bands, and is only rough.", "Coordinates of k are in the reciprocal axes of the conventional cell."], "structure": {"cell": {"a": 10.106, "b": 4.825, "c": 9.683, "beta": 102.33}, "sites": [["Cs", "4e", 0.1787, 0.2496, 0.1654], ["N", "4e", 0.4798, 0.0431, 0.5435], ["Cl", "4e", 0.166, 0.7469, 0.4124]], "relaxed_in": "r²SCAN+rVV10", "starting_structure": "a calculated one from the Alexandria database"}, "values": {"band_gap_eV": 5.39, "gap_type": "indirect", "valence_top_at": "zone-boundary point k = (0, 0.5, 0)", "conduction_bottom_at": "zone-boundary point k = (0, 0.5, 0.5)", "least_direct_gap_eV": 5.44, "least_direct_gap_at": "near k = (0.25, 0.4, −0.25)", "band_gap_with_spin_orbit_eV": 5.36}, "ground_state": {"method": "r²SCAN+rVV10", "program": "dft", "energy_above_hull_meV_per_atom": 79, "band_gap_eV": 4.18, "magnetic_order": "none"}, "notes_on_the_results": {"notes": ["The gap with spin–orbit coupling is HSE06's, less the 0.03 eV that the coupling takes from the gap in r²SCAN on this structure."], "on_the_method": {"known_error": "In our tests on ten ionic halides to which it gave 4 to 6 eV, HSE06 was 1.1 to 2.6 eV narrower than the measured band gap."}}, "run_times": {"this_property": ["HSE06 single point with band energies (12 atoms, 12 k-points, bands at 7 k-points): 20 s on 16 vCPUs (Intel Xeon).", "r²SCAN single point, 2 runs (12 atoms): 8 s (24 k-points) and 37 s (80 k-points) on 4 vCPUs (Intel Xeon).", "r²SCAN single point with band energies, 2 runs (12 atoms, 24 k-points): 11 s (bands at 51 k-points) and 13 s (bands at 65 k-points) on 16 vCPUs (Intel Xeon).", "r²SCAN single point with band energies, 2 runs (12 atoms, 24 k-points): 9 s (bands at 12 k-points) and 15 s (bands at 16 k-points) on 4 vCPUs (Intel Xeon).", "r²SCAN+SOC single point with band energies (12 atoms, 24 k-points, with a search for the band edges over many further k-points): 22 s on 16 vCPUs (Intel Xeon).", "Together these used 22 vCPU-minutes.", "Of these, the runs added for a study of the band edges with spin–orbit coupling (methods run: r²SCAN, r²SCAN+SOC) used 17 vCPU-minutes.", "A calculation may also rest on runs that weren't added for it."]}}